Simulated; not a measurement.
{"formula": "SrNiZn2Ga", "space_group": "P4/mmm", "property": "orbital make-up of the electronic states", "method": {"name": "r²SCAN, with Löwdin's projections of the states", "program": "our DFT code", "known_error": "In our tests on 61 crystals, our DFT code and VASP agreed within 0.05 eV on a centre and 1 point on a share nine times in ten, but another choice of orbitals often changes a share by 10 to 60% of itself, and typically moves a centre by 0.1 eV, or by 0.3 for an early metal's d and 0.7 for a metal's p."}, "notes": ["Our DFT code projects the states on free atoms' orbitals, made orthogonal by Löwdin's method, and our own script averages over energy, so counts and shares are approximate.", "A shell's centre is the mean energy of the middle 80% of its filled states, over all its element's atoms, and its marks are the means around their 10% and 90% points. Its count includes its share of the bonds, so a formally empty shell has one too.", "In our tests against measurement (in arXiv:1505.05245 and arXiv:2007.11150), r²SCAN put the d states of Zn and Cd 1.6 to 3.2 eV too high.", "Energies are from the Fermi level, and states are counted down to −12 eV, or −17 for Zn 3d, Ga 4s and Ga 4p. A shell may have gaps between its marks, so its centre is a mean and needn't be a level. Weight in a distant band can pull a mark far out, and the centre too.", "Densities of states are of both spins, and are converged to about 5%, except beside narrow peaks and in dips. Those at the Fermi level are averaged over about 0.1 eV, so beside a steep edge they take in its tail.", "The rest of the states lies in shells that aren't named, such as most elements' outer s, or in no orbital, as between the atoms. Most metals' empty p shells aren't projected on, so their neighbours' counts and shares take in part of that weight.", "The empty d shell of Sr is projected on for the shares, and not for the counts.", "The d shell of Sr is wide enough to take in part of the neighbours' states, so its weight at the Fermi level can be too high."], "caution": "The crystal's structure or ground state is in some doubt; see the notes after the results.", "structure": {"cell": {"a": 4.667, "c": 4.56}, "sites": [["Sr", "1a", 0, 0, 0], ["Ni", "1d", 0.5, 0.5, 0.5], ["Zn", "2e", 0, 0.5, 0.5], ["Ga", "1c", 0.5, 0.5, 0]], "relaxed_in": "r²SCAN", "starting_structure": "a calculated one from the Alexandria database"}, "values": {"filled_shells": {"Ni 3d": {"electrons_per_atom": 9.0, "centre_eV": -2.45, "lower_mark_eV": -3.4, "upper_mark_eV": -1.6}, "Zn 3d": {"electrons_per_atom": 10.0, "centre_eV": -7.43, "lower_mark_eV": -7.6, "upper_mark_eV": -7.2}, "Ga 4s": {"electrons_per_atom": 1.5, "centre_eV": -6.43, "lower_mark_eV": -8.3, "upper_mark_eV": -3.6}, "Ga 4p": {"electrons_per_atom": 3.0, "centre_eV": -2.57, "lower_mark_eV": -5.7, "upper_mark_eV": -0.5}}, "states_at_the_fermi_level_per_eV_per_atom": 0.59, "mean_states_per_eV_per_atom_in_ranges_from_the_fermi_level": {"−1.5 to 0 eV": 0.37, "−0.3 to 0 eV": 0.48, "0 to 0.3 eV": 0.6, "0 to 1.5 eV": 0.41}, "shares_at_the_fermi_level_percent": {"Sr 4d": 39, "Ga 4p": 21, "Ni 3d": 21, "Ga 4s": 1, "Zn 3d": 1, "the rest": 17}, "states_at_the_fermi_level_per_eV_per_atom_of_its_element": {"Sr 4d": 1.15, "Ni 3d": 0.61, "Zn 3d": 0.01, "Ga 4s": 0.033, "Ga 4p": 0.64}}, "ground_state": {"method": "r²SCAN", "program": "our DFT code", "energy_above_hull_meV_per_atom": 92, "magnetic_order": "ferromagnetic", "kind_of_order_is_decided_in_this_method": false}, "notes_on_the_results": {"notes": ["Within 1.5 eV of the Fermi level the density of states, per eV and atom and averaged over about 0.1 eV, is highest (0.60) at +0.05 eV. It stays above half of that from −0.38 to +0.68 eV. Within 1.5 eV of the Fermi level it is lowest (0.27) at +0.85 eV.", "The remaining notes are on the crystal's structure and ground state.", "The magnetic order is undecided, since the lowest states are too close to rank with confidence. DFT often gives a metal weak moments that the real one lacks, so this one's may not be real."]}, "run_times": {"this_property": ["Our DFT code, r²SCAN single point with density of states, 4 runs (5 atoms, 2,940-point k-mesh for the density of states, spin-polarised): from 23 s to 58 s (both of those: 8×8×8 k-mesh) on 16 vCPUs, summing to 2.8 min.", "Of these, the runs added for the analysis of the shells (methods run: r²SCAN) used 27 vCPU-minutes.", "Of these, the runs added for the analysis of the Fermi level (methods run: r²SCAN) used 18 vCPU-minutes.", "A calculation may also rest on runs that weren't added for it."]}}